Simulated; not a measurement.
{"formula": "Y2CoAl3", "space_group": "P6_3/mmc", "property": "relaxed structure and formation energy", "method": {"name": "r²SCAN", "program": "dft", "known_error": "On magnetic metals in our tests, it missed measured formation enthalpies by 0.08 eV per atom and volumes by 2% on average. Its competing phases and elements may have used any of our builds. Put on one zero, their energies agreed within 0.13 meV per atom in nine of ten, but about one magnetic run in fifty ended in another state."}, "notes": ["A learned potential took the relaxation's first steps, and DFT finished it. No distortion of lower symmetry was looked for, except any that an order of spins or orbitals brings, so the crystal may be unstable against one.", "The hull is built from a list of measured and predicted phases of these elements, in the same method. Most of those were relaxed by a learned potential and then loosely by DFT, which in a few left the potential's cell as it was.", "In our tests the cohesive energies of 22 transition metals missed by 0.4 eV per atom on average, and a compound carries its elements' errors in proportion.", "The states at the Fermi level are averaged over about 0.1 eV.", "The formation energy is relative to hcp Y (ferromagnetic in r²SCAN, unlike the real metal; the moments lower that metal by about 40 meV per Y atom), ferromagnetic fcc Co (lower in r²SCAN than its usual form) and fcc Al.", "Our list of phases has no other structure of this formula, so none was compared.", "r²SCAN puts the magnetic metals Cr, Fe and Co too low in energy beside many of their compounds, so one that has been made can seem unstable, most of all where that element is among its competing phases. In our tests, the formation energies of CoSb, Co₂P, Zr₂Co, HfCo₂, FeGe, FeSi and Cr₃Si lay about 0.1 to 0.2 eV per atom above measured ones, but those of Pt's alloys with Cr or Fe (CrPt₃, FePt, FePt₃ and Fe₃Pt) lay about as far below.", "r²SCAN can give a metal moments that are too large, or that the real one lacks, and can choose the wrong order."], "caution": "Some of these results are doubtful; see the notes after them.", "values": {"formation_energy_eV_per_atom": -0.486, "energy_above_hull_meV_per_atom": 12, "cohesive_energy_eV_per_atom": 4.44, "band_gap_eV": 0.0, "states_at_fermi_level_per_eV_per_atom": 0.5, "unenhanced_sommerfeld_coefficient_mJ_per_K2_per_mol_of_atoms": 1.18, "density_g_per_cm3": 4.66, "volume_Å3_per_atom": 18.88, "magnetic_order": "antiferromagnetic", "kind_of_order_is_decided_in_this_method": true, "net_moment_μB_per_formula_unit": 0.0, "dimensions_of_bonding": 3, "is_polar": false, "nearest_neighbours_Å": {"Co–Al": 2.67, "Y–Al": 3.13}, "neighbours": {"Y": "9 Al (3 at 3.13 and 6 at 3.21 Å), 3 Co at 3.21 Å and 4 Y (1 at 3.32 and 3 at 3.33 Å)", "Co": "6 Al at 2.67 Å and 6 Y at 3.21 Å [icosahedron]", "Al": "2 Co at 2.67 Å, 4 Al (2 at 2.69 and 2 at 2.80 Å) and 6 Y (2 at 3.13 and 4 at 3.21 Å) [icosahedron]"}, "lowest_mixture_of_other_formulas": [{"formula": "YAl", "space_group": "Pbcm", "share_of_atoms": 0.667, "formation_energy_eV_per_atom": -0.479, "structure_is_by_analogy": true}, {"formula": "CoAl", "space_group": "Pm-3m", "share_of_atoms": 0.333, "formation_energy_eV_per_atom": -0.537, "structure_is_from": "the Materials Project"}], "energy_above_that_mixture_meV_per_atom": 12}, "structure": {"cell": {"a": 5.485, "c": 8.694}, "sites": [["Y", "4f", "1/3", "2/3", 0.059], ["Co", "2a", 0, 0, 0], ["Al", "6h", 0.8367, 0.6734, 0.25]], "relaxed_in": "r²SCAN", "before_relaxation": {"source": "a calculated one from the Alexandria database", "space_group": "P6_3/mmc", "cell": {"a": 5.519, "c": 8.582}, "sites": [["Y", "4f", "1/3", "2/3", 0.0548], ["Co", "2a", 0, 0, 0], ["Al", "6h", 0.8388, 0.6776, 0.25]]}}, "notes_on_the_results": {"notes": ["The relaxed crystal is itself among the listed phases, one built by analogy with a form of Er₂CoAl₃.", "A non-collinear magnetic order, of which none was calculated, is likely to be lower.", "In its magnetic order, a distortion strains the crystal by up to 0.3%, which is averaged out in the structure that is given."]}, "run_times": {"relaxation_and_ground_state": ["The learned potential PET-OMat, first guess at the structure, which DFT may not use (12 atoms): 9 s on 4 vCPUs (AMD EPYC).", "r²SCAN single point, 7 runs (12 atoms): from 9 s (245 k-points, light settings) to 25 s (294 k-points, spin-polarised, light settings) on 4 vCPUs (AMD EPYC), summing to 2.1 min.", "r²SCAN single point, 8 runs (spin-polarised): from 11 s (12 atoms, 486 k-points) to 36 s (24 atoms, 300 k-points) on 16 vCPUs (AMD EPYC), summing to 2.8 min.", "r²SCAN relaxation, 2 runs (spin-polarised): 15 s (12 atoms, 245 k-points, 6 steps) and 21 s (24 atoms, 90 k-points, 5 steps) on 16 vCPUs (AMD EPYC).", "r²SCAN single point with band energies (24 atoms, 300 k-points, bands at 120 k-points, spin-polarised): 55 s on 16 vCPUs (AMD EPYC).", "Together these used 78 vCPU-minutes."]}}